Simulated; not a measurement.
{"formula": "Y3In3TiTe8", "space_group": "R-3m", "property": "relaxed structure and formation energy", "method": {"name": "r²SCAN+rVV10", "program": "dft", "known_error": "On compounds with a large volume per atom in our tests, it missed measured formation enthalpies by 0.06 eV per atom and volumes by 1.7% on average. Its competing phases and elements may have used any of our builds. Put on one zero, their energies agreed within 0.13 meV per atom in nine of ten, but about one magnetic run in fifty ended in another state."}, "notes": ["A learned potential took the relaxation's first steps, and DFT finished it. No distortion of lower symmetry was looked for, except any that an order of spins or orbitals brings, so the crystal may be unstable against one.", "The values with spin–orbit coupling rest on a further run, with no atom moved and the spins started along c. All the others leave it out.", "The hull is built from a list of measured and predicted phases of these elements, in the same method. Most of those were relaxed by a learned potential and then loosely by DFT, which in a few left the potential's cell as it was.", "In our tests the cohesive energies of 22 transition metals missed by 0.4 eV per atom on average, and a compound carries its elements' errors in proportion.", "The states at the Fermi level are averaged over about 0.1 eV.", "A label such as Te1 counts that element's sites, in the structure's order.", "Our list of phases has no other structure of this formula, so none was compared.", "r²SCAN+rVV10 can give a metal moments that are too large, or that the real one lacks, and can choose the wrong order."], "caution": "Some of these results are doubtful; see the notes after them.", "structure": {"cell": {"a": 8.545, "c": 23.567}, "sites": [["Y", "9d", 0.5, 0, 0.5], ["In", "9e", 0.5, 0, 0], ["Ti", "3b", 0, 0, 0.5], ["Te", "6c", 0, 0, 0.2431], ["Te", "18h", 0.1556, 0.8444, 0.5722]], "relaxed_in": "r²SCAN+rVV10", "before_relaxation": {"source": "a calculated one from the Alexandria database", "space_group": "R-3m", "cell": {"a": 8.6, "c": 24.127}, "sites": [["Y", "9d", 0.5, 0, 0.5], ["In", "9e", 0.5, 0, 0], ["Ti", "3b", 0, 0, 0.5], ["Te", "6c", 0, 0, 0.2418], ["Te", "18h", 0.1545, 0.8455, 0.5706]]}}, "values": {"formation_energy_eV_per_atom": -1.046, "energy_above_hull_meV_per_atom": 60, "cohesive_energy_eV_per_atom": 4.11, "band_gap_eV": 0.0, "states_at_fermi_level_per_eV_per_atom": 0.13, "unenhanced_sommerfeld_coefficient_mJ_per_K2_per_mol_of_atoms": 0.3, "density_g_per_cm3": 5.61, "volume_Å3_per_atom": 33.12, "magnetic_order": "ferromagnetic", "kind_of_order_is_decided_in_this_method": false, "net_moment_μB_per_formula_unit": 0.22, "formation_energy_with_spin_orbit_eV_per_atom": -1.037, "band_gap_with_spin_orbit_eV": 0.0, "states_at_fermi_level_with_spin_orbit_per_eV_per_atom": 0.13, "dimensions_of_bonding": 3, "is_polar": false, "nearest_neighbours_Å": {"Ti–Te": 2.86, "Y–Te": 3.05, "In–Te": 3.26}, "neighbours": {"Y": "6 Te (2 at 3.05 and 4 at 3.07 Å) [YTe₆ octahedron, angles 84 to 96°]", "In": "6 Te (2 at 3.26 and 4 at 3.27 Å) [InTe₆ octahedron, angles 75 to 105°]", "Ti": "6 Te at 2.86 Å [TiTe₆ octahedron]", "Te1": "3 Y at 3.05 Å and 3 In at 3.26 Å", "Te2": "1 Ti at 2.86 Å, 2 Y at 3.07 Å and 2 In at 3.27 Å"}, "lowest_mixture_of_other_formulas": [{"formula": "Y2Te3", "space_group": "Fddd", "share_of_atoms": 0.5, "formation_energy_eV_per_atom": -1.685, "structure_is_from": "the Materials Project"}, {"formula": "InTe", "space_group": "R3m", "share_of_atoms": 0.328, "formation_energy_eV_per_atom": -0.439, "structure_is_by_analogy": true}, {"formula": "Ti3Te4", "space_group": "C2/m", "share_of_atoms": 0.122, "formation_energy_eV_per_atom": -0.875, "structure_is_from": "the Materials Project"}, {"formula": "Ti2In5", "space_group": "P4/mbm", "share_of_atoms": 0.051, "formation_energy_eV_per_atom": -0.264, "structure_is_from": "the Materials Project"}], "energy_above_that_mixture_meV_per_atom": 60}, "notes_on_the_results": {"notes": ["Through its 6 Te, Y shares edges with 4 Y, 4 In and 2 Ti, and corners with 6 In. Through its 6 Te, In shares edges with 4 Y, 4 In and 2 Ti, and corners with 6 Y. Through its 6 Te, Ti shares edges with 6 Y and 6 In.", "The formation energy is relative to hcp Y (ferromagnetic in r²SCAN+rVV10, unlike the real metal; the moments lower that metal by about 40 meV per Y atom), fcc In, ω-Ti (lower in r²SCAN+rVV10 than its usual form) and trigonal Te.", "The magnetic order is undecided, since the lowest states are too close to rank with confidence.", "In its magnetic order, a distortion shifts atoms by up to 0.02 Å, which is averaged out in the structure that is given. Before that averaging, half of Ti has 6 Te at 2.88 Å and half has 6 Te at 2.85 Å."]}, "run_times": {"relaxation_and_ground_state": ["The learned potential PET-MAD, first guess at the structure, which DFT may not use (15 atoms): 18 s on 4 vCPUs (AMD EPYC).", "r²SCAN+rVV10 single point, 3 runs (15 atoms): from 12 s (4×4×4 k-mesh, light settings) to 28 s (25 k-points, spin-polarised) on 4 vCPUs (AMD EPYC), summing to 53 s.", "r²SCAN+rVV10 single point, 6 runs (spin-polarised, light settings): from 9 s (15 atoms, 3×3×3 k-mesh) to 40 s (30 atoms, 32 k-points) on 16 vCPUs (AMD EPYC), summing to 2.0 min.", "r²SCAN+rVV10 relaxation, 4 runs (spin-polarised): from 25 s (15 atoms, 6×6×6 k-mesh, 2 steps) to 6.4 min (30 atoms, 48 k-points, 7 steps) on 16 vCPUs (AMD EPYC), summing to 11 min.", "r²SCAN+rVV10 single point with band energies (30 atoms, 108 k-points, bands at 102 k-points, spin-polarised): 3.5 min on 16 vCPUs (AMD EPYC).", "r²SCAN+rVV10 single point with density of states (30 atoms, 24 k-points, 192-point k-mesh for the density of states, spin-polarised): 83 s on 16 vCPUs (AMD EPYC).", "r²SCAN+rVV10+SOC single point with density of states (30 atoms, 24 k-points, 192-point k-mesh for the density of states): 4.8 min on 16 vCPUs (AMD EPYC).", "Together these used 6.1 vCPU-hours."]}}